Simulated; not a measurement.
{"subject": "Diffusion of one Ti adatom on Hf(0001)", "series": ["Adatoms on Hf(0001), in which the adatom changes", "Ti adatoms on metals' close-packed faces, in which the substrate's metal changes"], "substrate": "The cell has Hf₆₄ and one adatom, in 12.64 × 12.64 Å at 60°, and is 22.8 Å high. It was cut from the hcp crystal (a = 3.160 Å in PBEsol, and r²SCAN+rVV10's c/a of 1.577), with close-packed rows along x, and its lowest 32 atoms are held. The clean slab was relaxed in each semilocal method, also from one random shake, which found nothing lower by over 0.02 eV. No other reconstruction was tried, whatever the real face does.", "method": {"PBEsol": "Plane-wave PAW in the DFT code, with a cutoff of 420 eV (the middle of a smooth one), 3 × 3 k-points centred on Γ, Gaussian smearing of 0.15 eV extrapolated to zero, and a dipole correction. Spin is collinear, with a free moment. Each site and saddle is converged to 0.03 eV/Å on DFT's own forces, and each saddle's DFT curvature along its path is negative or nearly zero, unless a doubt says otherwise. Forces had an SCF tolerance of 1e-6 eV an atom, which is looser than the default. Each energy had the default, and the program's search for lower electronic states. In a magnetic slab that search keeps the order of the slab's moments.", "r²SCAN+rVV10": "Converged in the same way at its own lattice constant (+0.8%), with a cutoff of 450 eV. PBEsol's points didn't give its barriers, so it had a search of its own, from those paths.", "RPBE": "Converged in the same way at its own lattice constant (+2.3%), with a cutoff of 420 eV. PBEsol's points didn't give its barriers, so it had a search of its own, from those paths.", "search": "The learned potential PET-MAD-S v1.6.0 and then PET-OMAD-S v1.0.0, corrected to this case's 23 PBEsol points, proposed the structures. From 6 unlike places it found 1 site and traced 2 paths between sites, and 6 exchanges with one surface atom, of which DFT followed the lowest if it came within about 0.6 eV of the hops. Every energy here is DFT's, but which sites a saddle joins, and the stability of each point in other directions, rest on that corrected potential. An exchange that DFT didn't follow can still end far below the adatom's lowest site.", "left_out": "The energies have no zero-point or thermal part, and no spin–orbit coupling. The cell is neutral, and the surface has no defects but those named."}, "known_errors": ["Against 87 measured barriers on flat faces, mostly of metals, r²SCAN+rVV10's median error is 26% (0.08 eV), more often too high than too low, which misses our mark of 20%. Between cases that share an adatom or a substrate and differ by over 0.1 eV, it has the right order in 169 of 186 pairs, with a mean error of 47% of the mean difference. The measurements have errors too, and those of different laboratories sometimes differ severalfold. On the 67 that all three have, the median errors are 25% in r²SCAN+rVV10, 26% in PBEsol and 19% in RPBE.", "Against 26 measured adsorption energies of metal atoms, nearly all on metals, r²SCAN+rVV10's median error is 26% (0.53 eV; always guessing the measured median gives 15%), and it binds too strongly in 21. That misses our mark of 10%.", "A harder search from other starts, begun on another potential, was made for 24 random cases of this sort. It changed none of 31 barriers by over 0.03 eV, and 2 more had a value in only one of the searches. Rearranged structures are only met by chance, and it met one over 0.1 eV below the usual search's lowest in 1 of those cases. In one its lowest site was 1.6 eV (20%) higher.", "In 15 random cases on flat metals, two more layers with a finer k-mesh and more vacuum changed barriers by a mean of 0.01 eV (2% of their mean size) and at most 0.03 eV, and adsorption energies by a mean of 0.04 eV (1% or less of their mean size) and at most 0.14 eV. In 1 case the larger cell gave no barrier. In one more the two cells' lowest sites were unlike structures, 2.8 eV apart.", "In 11 random cases on flat metals, a wider cell changed barriers by a mean of 0.01 eV (3% of their mean size) and at most 0.07 eV, and adsorption energies by a mean of 0.04 eV (1% of their mean size) and at most 0.11 eV. In one more the two cells' lowest sites were unlike structures, 1.1 eV apart."], "meanings": "An adsorption energy is from the clean slab and the free atom, and is negative where the atom binds. A barrier for hopping is the highest saddle on the lowest route that was found from the adatom's lowest site to a copy of it, less that site's energy. A structure counts as rearranged, and not as a site, if an atom of the slab has left its place, or if the adatom lies over 2 Å below where it would touch the slab from above (by covalent radii).", "doubts": ["Some of these results are doubtful; see the notes after them."], "energies_eV": {"barrier for hopping, in the easiest direction": {"PBEsol": 0.046, "r²SCAN+rVV10": 0.125, "RPBE": 0.066}, "adsorption energy": {"PBEsol": -4.578, "r²SCAN+rVV10": -4.038, "RPBE": -3.756}}, "agreement_between_methods": ["The barrier for hopping spans 0.079 eV among these 3 methods, or 100% of their mean size.", "The adsorption energy spans 0.822 eV among these 3 methods, or 20% of their mean size.", "They agree on the sign of each energy that more than one of them gives."], "rates_per_second": {"about": "At 25, 100, 250 and 400 °C, for crossing one copy of that saddle from the site that its barrier counts from, by transition-state theory with no tunnelling or recrossing. Every method takes PBEsol's prefactors, which treat the adatom alone, on a held slab, as a quantum harmonic oscillator. The prefactors haven't been checked against measurements, and an error of 0.1 eV in a barrier changes a rate 49-fold at 25 °C and 5.6-fold at 400 °C.", "hopping, in the easiest direction": {"prefactor": "1.8e12, 1.8e12, 1.8e12, 1.8e12 (from vibrations of 1.6, 2.5 and 5.9 THz at the site, and 2.2 and 5.9 THz across the saddle)", "note": "The barrier is under 3 kT from 25 °C in PBEsol and RPBE, and from 250 °C in r²SCAN+rVV10. The motion is then no longer by separate hops, and the rate is only a scale.", "PBEsol": "3.1e11, 4.4e11, 6.6e11, 8.3e11", "r²SCAN+rVV10": "1.4e10, 3.8e10, 1.1e11, 2.1e11", "RPBE": "1.4e11, 2.4e11, 4.2e11, 5.9e11", "fastest_over_slowest": "22, 12, 5.8, 3.9"}}, "routes_in_PBEsol": {"barrier for hopping, in the easiest direction": "Routes of this height span the whole plane. On the corrected potential one of them has 2 moves, of 1.4 and 1.7 Å, and advances by (1.6, -2.7) Å."}, "sites_and_saddles_in_PBEsol": {"lowest site": {"place": "a bridge", "nearest_neighbours_A": "1 Hf at 2.66, 1 Hf at 2.70", "height_over_the_clean_slab's_outermost_atom_A": 2.02, "most_displaced_atom_of_the_slab": "Hf, by 0.15 Å", "adatom's_Hirshfeld_moment_muB": 1.43, "cell's_moment_muB": 1.94, "change_in_the_work_function_eV": -0.36, "atoms_around_the_adatom_A": "Ti 0.00 0.00 0.00; Hf 1.55 -0.07 -2.16; Hf -1.65 -0.07 -2.14; Hf -0.05 2.53 -1.95; Hf -0.05 -2.70 -1.92; Hf 3.13 2.67 -1.96; Hf -0.06 0.87 -4.48"}, "saddle of the hop": {"energy_over_the_lowest_site_eV": 0.046, "place": "0.5 Å from an fcc hollow (above no atom of the second layer)", "nearest_neighbours_A": "1 Hf at 2.59, 2 Hf at 2.92", "height_over_the_clean_slab's_outermost_atom_A": 2.04, "most_displaced_atom_of_the_slab": "Hf, by 0.19 Å", "adatom's_Hirshfeld_moment_muB": 1.53, "cell's_moment_muB": 2.39, "change_in_the_work_function_eV": -0.37, "adatom's_rough_share_of_the_motion_along_the_path": 0.9, "atoms_around_the_adatom_A": "Ti 0.00 0.00 0.00; Hf 1.14 0.66 -2.23; Hf -0.45 -2.03 -2.04; Hf -1.99 0.63 -2.04; Hf 2.60 -2.03 -1.94; Hf -0.46 3.27 -1.94"}}, "in_the_other_searches": {"r²SCAN+rVV10": {"lowest site": {"place": "an hcp hollow (above an atom of the second layer)", "nearest_neighbours_A": "1 Hf at 2.80, 1 Hf at 2.85, 1 Hf at 2.88", "size_of_the_adatom's_moment_muB": 2.13}, "saddle of the easiest hop": {"place": "0.6 Å from an fcc hollow (above no atom of the second layer)", "nearest_neighbours_A": "1 Hf at 2.66, 2 Hf at 3.01", "size_of_the_adatom's_moment_muB": 2.09}}, "RPBE": {"lowest site": {"place": "an hcp hollow (above an atom of the second layer)", "nearest_neighbours_A": "1 Hf at 2.84, 2 Hf at 2.88", "size_of_the_adatom's_moment_muB": 1.88}, "saddle of the easiest hop": {"place": "0.3 Å from an fcc hollow (above no atom of the second layer)", "nearest_neighbours_A": "1 Hf at 2.76, 1 Hf at 2.93, 1 Hf at 2.94", "size_of_the_adatom's_moment_muB": 1.95}}}, "clean_surface": {"work_function_eV": {"PBEsol": 4.44, "r²SCAN+rVV10": 4.34, "RPBE": 4.19}, "top_layer's_d_band_centre_from_the_Fermi_level_eV": {"PBEsol": {"Hf": 1.63}}, "largest_Hirshfeld_moment_of_an_atom_muB": {"PBEsol": 0.0, "r²SCAN+rVV10": 0.88, "RPBE": 0.59}}, "free_atom": {"moment_muB": {"PBEsol": 4.0, "r²SCAN+rVV10": 4.0, "RPBE": 3.7}, "note": "Each is that method's lowest state, while the real atom has 2 unpaired electrons (by ASE's table)."}, "notes_on_the_results": {"doubts": ["The clean slab is magnetic in r²SCAN+rVV10 (up to 0.88 μB on an atom) and RPBE (up to 0.59 μB on an atom), but not in PBEsol. That magnetism may be an error of the functional, which its values then carry."]}, "run_times": ["r²SCAN+rVV10 relaxation of a bulk metal in the DFT code (2 atoms): 16 s on 8 vCPUs (AMD EPYC).", "r²SCAN+rVV10 relaxation of a clean slab (64 atoms): 4,021 s on 16 vCPUs (AMD EPYC).", "PBEsol relaxation of a bulk metal in the DFT code (2 atoms): 10 s on 8 vCPUs (AMD EPYC).", "PBEsol relaxation of a clean slab, 2 runs (64 atoms): 178 to 655 s each on 16 vCPUs (AMD EPYC).", "search for sites and paths on the learned potential PET-MAD-S v1.6.0 (65 atoms): 118 s on 8 vCPUs (Intel Xeon).", "PBEsol single points that steer the search in the DFT code, 4 runs (65 atoms): 484 to 955 s each on 16 vCPUs (AMD EPYC, AMD EPYC 9755, Intel Xeon 6975P-C, Intel Xeon Platinum 8488C).", "search for sites and paths on the learned potential PET-OMAD-S v1.0.0, corrected to the DFT points so far, 9 runs (65 atoms): 62 to 354 s each on 8 vCPUs (AMD EPYC, Intel Xeon).", "PBEsol points that settle a minimum, and its search for lower states, in the DFT code (65 atoms): 642 s on 16 vCPUs (AMD EPYC).", "PBEsol points that settle a saddle, and its search for lower states, in the DFT code, 2 runs (65 atoms): 1,031 to 2,666 s each on 16 vCPUs (Intel Xeon).", "PBEsol single point of a clean slab, with the search for lower states, in the DFT code (64 atoms): 679 s on 16 vCPUs (AMD EPYC).", "PBEsol states of a free atom in the DFT code (1 atoms): 24 s on 8 vCPUs (AMD EPYC).", "PBEsol single points for the adatom's vibrations in the DFT code, 2 runs (65 atoms): 1,221 to 1,305 s each on 16 vCPUs (AMD EPYC 9755, Intel Xeon 6975P-C).", "r²SCAN+rVV10 single point of a clean slab, with the search for lower states, in the DFT code (64 atoms): 1,339 s on 16 vCPUs (AMD EPYC).", "r²SCAN+rVV10 states of a free atom in the DFT code (1 atoms): 146 s on 8 vCPUs (AMD EPYC).", "convergence of a site or saddle in the DFT code, with no result as it ran out of memory, 5 runs: 2,387 to 5,777 s each on 16 vCPUs (AMD EPYC, Intel Xeon, Intel Xeon 6975P-C).", "r²SCAN+rVV10 points that settle a minimum, and its search for lower states, in the DFT code (65 atoms): 5,626 s on 32 vCPUs (AMD EPYC).", "r²SCAN+rVV10 points that settle a saddle, and its search for lower states, in the DFT code, 2 runs (65 atoms): 3,537 to 4,018 s each on 16 vCPUs (AMD EPYC, Intel Xeon).", "r²SCAN+rVV10 single points that steer the search in the DFT code, 2 runs (65 atoms): 3,255 to 3,873 s each on 16 vCPUs (Intel Xeon).", "r²SCAN+rVV10 points that settle a saddle, and its search for lower states, in the DFT code, 3 runs (65 atoms): 2,583 to 4,702 s each on 32 vCPUs (AMD EPYC, AMD EPYC 9755).", "RPBE relaxation of a bulk metal in the DFT code (2 atoms): 22 s on 8 vCPUs (AMD EPYC).", "RPBE relaxation of a clean slab, 2 runs (64 atoms): 407 to 859 s each on 16 vCPUs (AMD EPYC).", "RPBE single point of a clean slab, with the search for lower states, in the DFT code (64 atoms): 857 s on 16 vCPUs (AMD EPYC).", "RPBE states of a free atom in the DFT code (1 atoms): 65 s on 8 vCPUs (AMD EPYC).", "RPBE points that settle a minimum, and its search for lower states, in the DFT code (65 atoms): 1,929 s on 32 vCPUs (AMD EPYC).", "RPBE points that settle a saddle, and its search for lower states, in the DFT code, 2 runs (65 atoms): 1,902 to 2,829 s each on 16 vCPUs (Intel Xeon).", "RPBE single points that steer the search in the DFT code (65 atoms): 510 s on 16 vCPUs (AMD EPYC).", "RPBE points that settle a minimum, and its search for lower states, in the DFT code (65 atoms): 2,195 s on 16 vCPUs (Intel Xeon)."]}